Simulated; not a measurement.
{"formula": "Cs2AuF", "space_group": "Pnma", "property": "Bader charges", "method": {"name": "r²SCAN+rVV10, with Bader's analysis of the density", "program": "our DFT code", "known_error": "In our tests on over 100 crystals, our DFT code's and VASP's mean charges of an element differed by 0.01 e in the median, and by about 0.3 e at most, in perchlorates, where our DFT code's match a calculation with all the electrons."}, "notes": ["A Bader charge is not an oxidation state: in a salt it's usually smaller, and in an alloy it also counts how the atoms share the space.", "Our own script averages the atoms' charges, and gives any maximum of the density on a bond between two like atoms of a non-metal or metalloid to those atoms.", "The values leave out spin–orbit coupling.", "The remaining notes are on the crystal's structure and ground state.", "In our tests on compounds of Rh, Ir, Pd, Pt or Au with oxygen or a halogen, the gap in r²SCAN+rVV10 was typically 30 to 50% narrower than HSE06's, which may itself be too wide."], "caution": "The crystal's structure or ground state is in some doubt; see the notes after the results.", "values": {"mean_charges_e": {"Cs": 0.83, "Au": -0.77, "F": -0.88}, "mean_basin_volumes_Å3": {"Cs": 36.2, "Au": 48.1, "F": 16.3}}, "structure": {"cell": {"a": 8.137, "b": 5.509, "c": 12.213}, "sites": [["Cs", "4c", 0.0841, 0.25, 0.1912], ["Cs", "4c", 0.1495, 0.25, 0.5542], ["Au", "4c", 0.1862, 0.25, 0.8649], ["F", "4c", 0.4146, 0.25, 0.1143]], "relaxed_in": "r²SCAN+rVV10", "starting_structure": "a calculated one from the Alexandria database"}, "ground_state": {"method": "r²SCAN+rVV10", "program": "our DFT code", "energy_above_hull_meV_per_atom": 61, "magnetic_order": "none"}, "notes_on_the_results": {"notes": ["The remaining notes are on the crystal's structure and ground state.", "The crystal's relaxation moved far from the starting structure."]}, "run_times": {"this_property": ["Our DFT code, r²SCAN+rVV10 single point with Bader charges (16 atoms, 105 k-points): 26 s on 16 vCPUs (Intel Xeon)."]}}